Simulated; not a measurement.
{"formula": "SrGa2O4", "space_group": "Ama2", "property": "band gap under pressure", "method": {"name": "r²SCAN, from cells of slightly less and more volume with the shape and atoms relaxed, at 0 K", "program": "dft", "known_error": "In our tests of r²SCAN on nine mostly stiff crystals without moments, the gap's dE/d ln V was on average 1.0 eV from the measured one and its dE/dP 7 meV per GPa, though a soft crystal's error per GPa can be many times that."}, "notes": ["The remaining notes are on the crystal's structure and ground state.", "The gap in r²SCAN is typically 20 to 30% too narrow, by our tests."], "caution": "Some of these results are doubtful; see the notes after them.", "structure": {"cell": {"a": 8.59, "b": 8.982, "c": 5.317}, "sites": [["Sr", "4b", 0.25, 0.0053, 0], ["Ga", "8c", 0.0524, 0.1767, 0.4589], ["O", "4a", 0, 0, 0.3057], ["O", "4b", 0.25, 0.2195, 0.343], ["O", "8c", 0.0544, 0.1711, 0.8029]], "relaxed_in": "r²SCAN", "starting_structure": "a calculated one from the Open Quantum Materials Database"}, "values": {"gap_slope_with_pressure_meV_per_GPa": 18.9, "gap_slope_with_log_volume_eV": -1.58, "least_direct_gap_slope_with_log_volume_eV": -1.58, "hydrostatic_bulk_modulus_GPa": 83.9}, "ground_state": {"method": "r²SCAN", "program": "dft", "energy_above_hull_meV_per_atom": 28, "band_gap_eV": 3.42, "magnetic_order": "none"}, "notes_on_the_results": {"notes": ["With 2% less and more volume (steps of 0.02 in ln V), and the shape and atoms relaxed, the pressure changes by +1.75 and −1.61 GPa, which is a bulk modulus of 83.9 GPa. Each 1% of volume changes a by 0.44%, b by 0.23% and c by 0.33%.", "The r²SCAN gap changes by +31 meV when squeezed and by −33 meV when stretched, so dE/d ln V is −1.58 eV and dE/dP is 18.9 meV per GPa.", "The gap stays direct, so the least direct gap has nearly the same slope.", "A small strain leads to a lower energy, so the structure may be unstable, and these results are for it with its symmetry kept.", "The remaining notes are on the crystal's structure and ground state.", "The crystal lies 28 meV per atom above another structure of this formula, one from the Materials Project in space group P2_1/c."]}, "run_times": {"this_property": ["r²SCAN relaxation in a fixed cell, 6 runs (14 atoms, 180 k-points): from 12 s (3 steps) to 20 s (4 steps) on 16 vCPUs (AMD EPYC), summing to 99 s.", "r²SCAN single point with band energies, 3 runs (14 atoms, 48 k-points): from 19 s (bands at 42 k-points) to 20 s (bands at 39 k-points) on 4 vCPUs (AMD EPYC), summing to 59 s.", "Together these used 30 vCPU-minutes."]}}